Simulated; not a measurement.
{"formula": "VSe2", "space_group": "P6_3/mmc", "property": "orbital make-up of the electronic states", "method": {"name": "r²SCAN+rVV10, with Löwdin's projections of the states", "program": "our DFT code", "known_error": "In our tests on 61 crystals, our DFT code and VASP agreed within 0.05 eV on a centre and 1 point on a share nine times in ten, but another choice of orbitals often changes a share by 10 to 60% of itself, and typically moves a centre by 0.1 eV, or by 0.3 for an early metal's d and 0.7 for a metal's p."}, "notes": ["Our DFT code projects the states on free atoms' orbitals, made orthogonal by Löwdin's method, and our own script averages over energy, so counts and shares are approximate.", "A shell's centre is the mean energy of the middle 80% of its filled states, over all its element's atoms, and its marks are the means around their 10% and 90% points. Its count includes its share of the bonds, so a formally empty shell has one too.", "Energies are from the Fermi level, and states are counted down to −17 eV. A shell may have gaps between its marks, so its centre is a mean and needn't be a level. Weight in a distant band can pull a mark far out, and the centre too.", "Densities of states are of both spins, and are converged to about 5%, except beside narrow peaks and in dips. Those at the Fermi level are averaged over about 0.1 eV, so beside a steep edge they take in its tail.", "The rest of the states lies in shells that aren't named, such as most elements' outer s, or in no orbital, as between the atoms. Most metals' empty p shells aren't projected on, so their neighbours' counts and shares take in part of that weight.", "These states are calculated without spin–orbit coupling, which would split Se 4p.", "The remaining notes are on the crystal's structure and ground state.", "Without a U, r²SCAN+rVV10 can turn an insulating sulfide or selenide with moments into a metal, as r²SCAN did GaV₄S₈ in our tests, though most such metals had no gap in HSE06 either.", "r²SCAN+rVV10 can give a metal moments that are too large, or that the real one lacks, and can choose the wrong order."], "caution": "The crystal's structure or ground state is in some doubt; see the notes after the results.", "values": {"filled_shells": {"V 3d": {"electrons_per_atom": 3.8, "centre_eV": -2.51, "lower_mark_eV": -5.9, "upper_mark_eV": -0.8}, "Se 4p": {"electrons_per_atom": 4.4, "centre_eV": -3.33, "lower_mark_eV": -5.4, "upper_mark_eV": -1.4}}, "states_at_the_fermi_level_per_eV_per_atom": 0.22, "mean_states_per_eV_per_atom_in_ranges_from_the_fermi_level": {"−1.5 to 0 eV": 0.47, "−0.3 to 0 eV": 0.14, "0 to 0.3 eV": 0.64, "0 to 1.5 eV": 0.67}, "shares_at_the_fermi_level_percent": {"V 3d": 83, "Se 4p": 15, "the rest": 2}, "states_at_the_fermi_level_per_eV_per_atom_of_its_element": {"V 3d": 0.55, "Se 4p": 0.051}}, "structure": {"cell": {"a": 3.37, "c": 25.029}, "sites": [["V", "2a", 0, 0, 0], ["V", "2b", 0, 0, 0.25], ["Se", "4f", "1/3", "2/3", 0.0618], ["Se", "4f", "1/3", "2/3", 0.6873]], "relaxed_in": "r²SCAN+rVV10", "starting_structure": "a calculated one from the Alexandria database"}, "ground_state": {"method": "r²SCAN+rVV10", "program": "our DFT code", "energy_above_hull_meV_per_atom": 10, "magnetic_order": "ferrimagnetic", "kind_of_order_is_decided_in_this_method": false}, "notes_on_the_results": {"notes": ["Within 1.5 eV of the Fermi level the density of states, per eV and atom and averaged over about 0.1 eV, is highest (1.23) at +0.50 eV. It stays above half of that from +0.12 to +0.83 eV. Within 1.5 eV of the Fermi level it is lowest (0.13) at −0.15 eV.", "The remaining notes are on the crystal's structure and ground state.", "The magnetic order is undecided, since the lowest states are too close to rank with confidence."]}, "run_times": {"this_property": ["Our DFT code, r²SCAN+rVV10 single point with density of states (12 atoms, 432 k-points, 1,452-point k-mesh for the density of states, spin-polarised): 52 s on 16 vCPUs (AMD EPYC)."]}}